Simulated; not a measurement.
{"formula": "HgGa4As4Se", "space_group": "R3m", "property": "point defect", "of": {"defect": "N on Se's site"}, "method": {"name": "r²SCAN+rVV10 supercell at one k-point, searched from several starting structures in PBEsol, corrected for its size, and set against HSE06's band edges", "program": "VASP 6.6.1, with our DFT code for the band edges and the permittivity, and pydefect 0.10.1 for the correction", "known_error": "Twenty-four acceptors' levels were 0.26 eV from measured ones on average, and mostly too deep; formation energies were 0.5 eV off for Schottky and Frenkel pairs, nearly all in halides, and a like calculation of neutral oxygen vacancies was 0.8 eV off."}, "notes": ["Charges from +1 to −1 were calculated, in a supercell of 70 atoms whose images lie 10.7 Å apart. There, at one mean-value k-point, away from Γ, VASP relaxed ten defect structures with PBEsol, and then, with r²SCAN+rVV10, the best at each charge that the defect held. A relaxation stops, often at its first step in the second functional, once it is predicted to gain under 4 meV more in the first or 8 meV in the second, and that gain is counted. One that runs out of steps may have up to 50 meV left. The size correction (after Kumagai and Oba) uses a static permittivity of 14.7 to 15.8 by axis.", "N₂ is taken as no richer than at 1000 K and 1 bar, and all else is at 0 K.", "Only the nearest neighbours are listed, so longer bonds may be left out.", "The remaining notes are on the crystal's structure and ground state.", "Without spin–orbit coupling, a narrow gap in r²SCAN+rVV10 of a compound of Sb, Te, Hg or Tl can be too wide as well as too narrow.", "With spin–orbit coupling a gap in r²SCAN+rVV10 is usually too narrow, so it needn't be nearer the real one than the gap without."], "caution": "Some of these results are doubtful; see the notes after them.", "values": {"host_band_gap_eV": 0.98, "stable_charges": [0, -1], "transition_levels": [{"charges": "0/-1", "above_valence_band_eV": 0.02, "below_conduction_band_eV": 0.96, "kind": "shallow acceptor"}], "formation_energy_with_fermi_level_at_valence_band_top_eV": {"0": 3.08, "-1": 3.1}, "formation_energy_with_fermi_level_in_mid_gap_eV": 2.61, "growth_for_these_energies": {"favours_the_defect": "most", "chemical_potentials_from_elements_at_0_K_eV": {"N": -1.03, "Se": -0.6}, "in_equilibrium_with": ["the phases into which the crystal would decompose, in its place", "elemental As", "elemental Hg", "N₂ gas at 1000 K and 1 bar", "solid GaAs from the Materials Project", "solid HgGa₂Se₄ from the Materials Project"]}}, "structure": {"cell": {"a": 4.026, "c": 50.365}, "sites": [["Hg", "3a", 0, 0, 0], ["Ga", "3a", 0, 0, 0.1949], ["Ga", "3a", 0, 0, 0.3992], ["Ga", "3a", 0, 0, 0.5925], ["Ga", "3a", 0, 0, 0.7971], ["As", "3a", 0, 0, 0.0503], ["As", "3a", 0, 0, 0.2436], ["As", "3a", 0, 0, 0.4479], ["As", "3a", 0, 0, 0.8457], ["Se", "3a", 0, 0, 0.6402]], "relaxed_in": "r²SCAN+rVV10", "starting_structure": "a calculated one, made by putting other elements into a structure from the Materials Project or the Crystallography Open Database and relaxing it with the learned potential PET-OMat"}, "ground_state": {"method": "r²SCAN+rVV10", "program": "our DFT code", "energy_above_hull_meV_per_atom": 17, "magnetic_order": "none"}, "notes_on_the_results": {"notes": ["Aligned by the mean electrostatic potential, HSE06's valence-band top lies 0.18 eV below r²SCAN+rVV10's, and its conduction-band bottom 0.26 eV above r²SCAN+rVV10's, whose gap is 0.55 eV with the supercell's settings. These values leave out spin–orbit coupling, which narrows the ground state's gap by 0.11 eV. Unless it is said below, a deep level stays put while those edges move, so its depth changes by that edge's shift.", "The level (0/−1) is shallow: no deeper state of its hole was found by a search that began in PBEsol, and a hydrogen-like model with a calculated band mass of 0.42 free-electron masses binds it by roughly 0.024 eV.", "At a charge of −1, it has 1 Ga at 1.90 Å and 3 Hg at 2.25 Å, where Se had 1 Ga at 2.40 Å and 3 Hg at 2.68 Å.", "These energies put the crystal 17 meV per atom above its competing phases of other formulas, which is within the functional's error, so it is taken as level with them, which narrows the chemical potentials' range or fixes them.", "With the Fermi level at the valence-band top, the formation energy is 4.03 eV at a charge of +1. By these runs that charge is never stable, and in a larger cell the defect may not keep it."]}, "run_times": {"this_property": ["Our DFT code, r²SCAN single point, 2 runs (10 atoms): 11 s (49 k-points) and 15 s (196 k-points) on 4 vCPUs (AMD EPYC).", "Our DFT code, r²SCAN single point with band energies (10 atoms, 121 k-points, bands at 88 k-points): 20 s on 16 vCPUs (AMD EPYC).", "Our DFT code, r²SCAN single point with band energies (10 atoms, 121 k-points, bands at 3 k-points): 15 s on 4 vCPUs (AMD EPYC).", "Our DFT code, HSE06 single point (10 atoms, 100 k-points): 1.9 min on 16 vCPUs (AMD EPYC).", "Our DFT code, r²SCAN single point with band energies (10 atoms, 100 k-points, bands at 4 k-points): 12 s on 4 vCPUs (AMD EPYC).", "Our DFT code, r²SCAN DFPT Γ-point phonons, permittivity and Born charges with their ground state (10 atoms, 196 k-points, further k-points of its own for the field's response): 3.1 min on 16 vCPUs (AMD EPYC).", "pydefect, finite-size charge corrections, 9 runs: 2 to 3 s each on 4 vCPUs (AMD EPYC), summing to 20 s.", "Its runs, timed or not, include those on the perfect crystal, and any on an element, but not those behind its hull of competing phases."]}}